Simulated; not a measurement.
{"formula": "GaTe", "space_group": "R3m", "property": "electric field gradients and quadrupole couplings", "method": {"name": "r²SCAN+rVV10", "program": "dft", "known_error": "In our tests on 74 crystals, 83 quadrupole couplings of various elements lay typically 10% from the measured ones, and within 25% four times in five, though small ones can be far off."}, "notes": ["The gradients are for atoms at rest. Vzz is the tensor's principal value of largest size. A coupling is the size of eQVzz/h, for the isotope's tabulated quadrupole moment Q (Stone, IAEA, INDC(NDS)-0833, 2021). A site's number counts its element's sites in the structure's order.", "Spin–orbit coupling is left out, which can move the gradients at and beside Te. In our tests it moved some heavy elements' by next to nothing, and Bi's in Bi₂Se₃ by over half.", "The remaining notes are on the crystal's structure and ground state.", "Without spin–orbit coupling, a narrow gap in r²SCAN+rVV10 of a compound of Sb, Te, Hg or Tl can be too wide as well as too narrow."], "values": {"sites": {"Ga1": {"Vzz_1e21_V_per_m2": -7.83, "asymmetry": 0.0, "Vzz_axis": "along c (towards a neighbouring Ga)", "isotope": "69Ga", "quadrupole_coupling_size_MHz": 32.4, "highest_NQR_line_MHz": 16.2}, "Ga2": {"Vzz_1e21_V_per_m2": -7.89, "asymmetry": 0.0, "Vzz_axis": "along c (towards a neighbouring Ga)", "isotope": "69Ga", "quadrupole_coupling_size_MHz": 32.6, "highest_NQR_line_MHz": 16.3}, "Te1": {"Vzz_1e21_V_per_m2": -17.2, "asymmetry": 0.0}, "Te2": {"Vzz_1e21_V_per_m2": -16.6, "asymmetry": 0.0}}}, "structure": {"cell": {"a": 4.071, "c": 25.381}, "sites": [["Ga", "3a", 0, 0, 0], ["Ga", "3a", 0, 0, 0.0956], ["Te", "3a", 0, 0, 0.2839], ["Te", "3a", 0, 0, 0.4785]], "relaxed_in": "r²SCAN+rVV10", "starting_structure": "a calculated one from the Alexandria database"}, "ground_state": {"method": "r²SCAN+rVV10", "program": "dft", "energy_above_hull_meV_per_atom": 0, "magnetic_order": "none"}, "notes_on_the_results": {"notes": ["By Löwdin's projections, Ga1's p orbital along the axis of Vzz holds 0.77 electrons, and the two across it 0.58 each on average; Ga2's p orbital along the axis of Vzz holds 0.77 electrons, and the two across it 0.58 each on average. These counts move charge from anions to cations, so they compare only between sites with like neighbours, and to about 0.03 electron. In our tests an imbalance of under 0.2 electron followed the gradient poorly."]}, "run_times": {"this_property": ["r²SCAN+rVV10 single point with electric field gradients (4 atoms, 392 k-points): 10 s on 4 vCPUs (AMD EPYC).", "r²SCAN+rVV10 single point (4 atoms, 392 k-points): 14 s on 4 vCPUs (AMD EPYC).", "Together these used 96 vCPU-seconds."]}}